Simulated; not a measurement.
{"formula": "NiGe", "space_group": "C2/m", "property": "core-level shift in X-ray photoemission", "of": {"line": "Ni 2p", "reference": "NiAl, in space group 221"}, "method": {"name": "r²SCAN without spin–orbit coupling, with a core electron lifted to the Fermi level on one atom in a supercell of 48 atoms, and the valence electrons relaxed (ΔSCF). Our own script subtracts the reference crystal's result", "program": "VASP 6.6.1", "known_error": "In our tests on 43 lines of metals it missed the measured shifts by 0.3 eV on average, and Pd's and Pt's in intermetallics were about 0.6 too high."}, "notes": ["The sites of Ni are numbered as the structure lists them, and a value without a site is the mean over its atoms.", "A positive shift is a higher binding energy than the reference's. The initial-state part is from the level's depth in the ground state, and the screening part is positive where the hole is screened less well than in the reference. Satellites, vibrations and surfaces are left out.", "The level's depth is from the crystal's own cell, and the screening part from two runs of the supercell with the same settings, with the hole and without. There the hole's atom is a species of its own, and the others may have softer PAW files.", "The reference was calculated at its measured structure."], "values": {"binding_energy_from_the_fermi_level_eV": 852.87, "binding_energy_shift_eV": 0.07, "initial_state_part_eV": 0.14, "screening_part_eV": -0.07, "binding_energy_from_the_fermi_level_by_site_eV": {"Ni1": 852.87, "Ni2": 852.98, "Ni3": 852.82}, "binding_energy_shift_by_site_eV": {"Ni1": 0.07, "Ni2": 0.18, "Ni3": 0.02}, "initial_state_part_by_site_eV": {"Ni1": 0.16, "Ni2": 0.22, "Ni3": 0.1}, "screening_part_by_site_eV": {"Ni1": -0.09, "Ni2": -0.04, "Ni3": -0.08}, "counted_from": "the Fermi level", "reference_counted_from": "the Fermi level"}, "structure": {"cell": {"a": 11.691, "b": 3.776, "c": 4.902, "beta": 101.3}, "sites": [["Ni", "2a", 0, 0, 0], ["Ni", "2c", 0, 0, 0.5], ["Ni", "4i", 0.2048, 0, 0.3291], ["Ge", "4i", 0.1859, 0, 0.825], ["Ge", "4i", 0.4293, 0, 0.71]], "relaxed_in": "r²SCAN", "starting_structure": "a calculated one from the Alexandria database"}, "ground_state": {"method": "r²SCAN", "program": "our DFT code", "energy_above_hull_meV_per_atom": 42, "magnetic_order": "none"}, "notes_on_the_results": {"notes": ["The remaining notes are on the crystal's structure and ground state.", "The crystal lies 42 meV per atom above another structure of this formula, a measured one (COD 9008935) in space group Pnma."]}, "run_times": {"this_property": ["VASP, r²SCAN ground state with its core levels, 2 runs: 33 s (2 atoms, 8,788 k-points) and 9.6 min (8 atoms, 972 k-points) on 16 vCPUs (Intel Xeon).", "VASP, r²SCAN ΔSCF core-level binding energy from a ground state and a core-hole run, 4 runs: from 3.7 min (32 atoms, 4×4×4 k-mesh) to 18 min (48 atoms, 36 k-points) on 16 vCPUs, summing to 49 min.", "Together these used 16 vCPU-hours.", "Its runs, timed or not, include those on its reference."]}}